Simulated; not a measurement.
{"fragment": "HfCpN", "formula": "HfC5H5N", "abbreviations": {"Cp": "cyclopentadienyl, C5H5"}, "face": "HfN(100)", "about": "Part of a network of reactions for the thermal atomic layer deposition of HfN on itself. The slab was cut from the crystal at rev-vdW-DF2's lattice (a = 4.529 Å), and is 6.9 Å thick, with its lowest 50% of atoms held and Hf and N outermost. In rev-vdW-DF2 it had the lowest surface energy of 6 endings with the film's own formula, of 6 low-index faces that aren't polar, each in its smallest cell. In rev-vdW-DF2's tests of this slab with Cl, CO and an adatom, a finer k-mesh than the energies' moved an energy of adsorption by up to 0.02 eV (1.1%), a wider cell (where the site was the same) by 0.01 eV (0.6%), and more held layers by 0.07 eV (3.0%), where the percentages are of those energies' mean size. Its low work function can bring the program's warning of density in the vacuum, but 7.5 Å more vacuum moved the energies of NH₃, NH₂ and Br by at most 0.001 eV (0.1% of their binding). Vibrations are taken on a rigid slab, so by the reduced mass the stretch of a bond to one of its N, other than H's, can be a quarter or more too low.", "method": "Plane-wave PAW DFT. rev-vdW-DF2 made the structures and vibrations, from starts that learned potentials proposed, and r²SCAN+rVV10, optB88-vdW and RPBE are single points on those structures. optB88-vdW is close kin to rev-vdW-DF2, so their agreement shows little, and RPBE has no dispersion, so it binds large fragments too weakly. A star marks what is adsorbed. Each fragment is alone in its cell on a clean face, where a film that grows is crowded and rough. Energies are electronic, with no zero-point energy unless they say so. The slab is Hf40N40, with its lowest 40 atoms held, in a cell of 1.03 nm² by 25 Å, with a dipole correction. Its k-mesh is 2×2 shifted for structures and 3×3 for energies, which are extrapolated from a Gaussian smearing of 0.2 eV. Each energy had a search for lower electronic states. rev-vdW-DF2's also tested for a magnet, and the other methods have spin only where it found one. Free molecules and solids were relaxed in rev-vdW-DF2 too, in cells and meshes of their own, and each method has one cutoff for them and the slab. Atoms count as bonded within 1.22 times the sum of their covalent radii plus 0.1 Å, and hollows of different stacking aren't told apart. Wavenumbers are with the slab held still, so by the reduced mass the stretch of a bond to one of its atoms is too low, by up to about half where that atom is much the lighter.", "search": "The learned potential PET-MAD relaxed 112 starts, which were made by docking it at random sites. It then tried 96 changes to the lowest. Another learned potential relaxed 144 more starts. DFT relaxed 4 of the proposed structures.", "known_errors": ["Against 9 binding energies of H, O and small molecules on Ru, Rh and Ir, derived from measurements, the mean absolute error was 0.33 eV (29% of the mean size) in rev-vdW-DF2, 0.49 (43%) in r²SCAN+rVV10, 0.33 (29%) in optB88-vdW and 0.29 (25%) in RPBE. In rev-vdW-DF2, all of them were too strong. RPBE's error is mostly that of NH₃ and two alkanes, which it binds too weakly or not at all. In rev-vdW-DF2, 7 differences between them of over 0.2 eV (0.61 on average) were 25% off, and 100% had the right sign. So rev-vdW-DF2 missed our pass mark (0.2 eV and 25%, with differences under 50% off and 85% right in sign). Trends between faces are barely tested. No measured case had a halogen, a precursor or a large ligand, or was on Mo or a compound.", "In all 26 whole reactions that were checked against tabulated enthalpies (of metal halides, carbonyls and RuO₄), all four methods put the way from the gaseous precursor to the film too far uphill, by a mean 1.6 to 1.9 eV a molecule (47% to 57% of the mean size). Their spread doesn't show this error, and how it's shared among the steps is unknown.", "A random 75 early fragments were searched again, about three times as hard and from another seed. In rev-vdW-DF2 that found a state over 0.1 eV lower (3% of a mean formation energy) in 6 of them, by at most 0.8 eV. The larger ones among them had had about 50 to 65 starts on PET-MAD, where later ones have 112."], "first_starts_that_became_something_else_on_PET-MAD": {"HfH(cyclo[CCHCHCHCH])N*": 3, "Hf([CH]1[CH][CH]2[CH][CH]1[N]2)*": 1}, "formation_energy_eV": {"reaction": "Hf(solid) + 5 CH4(g) + NH3(g) → HfCpN* + 9 H2(g)", "rev-vdW-DF2": 3.93, "r²SCAN+rVV10": 4.23, "optB88-vdW": 3.56, "RPBE": 5.58, "range": "2.02 eV, 47% of their mean size (0.67 eV without RPBE)", "signs": "agree"}, "in_rev-vdW-DF2": {"bonded": "Hf to 4 Hf and 1 N; C to 1 Hf; N to 1 Hf", "bonds_to_the_slab_Å": {"Hf1–N(s)": [2.15], "Hf1–Hf(s)": [2.99, 3.2, 3.21, 3.24], "C6–Hf(s)": [2.79], "N12–Hf(s)": [1.95]}, "own_bonds_Å": {"Hf1–C2": 2.54, "Hf1–C4": 2.6, "C2–C4": 1.41, "Hf1–C6": 2.65, "C4–C6": 1.43, "Hf1–C8": 2.6, "C6–C8": 1.43, "Hf1–C10": 2.54, "C2–C10": 1.43, "C8–C10": 1.41, "Hf1–N12": 1.93}, "bader_charge_e": -0.67, "bader_charges_e": {"Hf1": 1.46, "C2": -0.15, "C4": -0.14, "C6": -0.28, "C8": -0.14, "C10": -0.15, "N12": -1.46}, "work_function_eV": {"clean": 2.87, "with_it": 3.57}, "d_band_centre_of_the_bonded_atoms_when_clean_eV": 1.44, "largest_move_of_a_slab_atom_Å": 0.39, "wavenumbers_cm-1": "48 70 77 82 111 135 164 210 257 267 591 595 638 713 736 736 756 815 825 851 860 986 989 1040 1050 1104 1235 1335 1350 1403 1422 3024 3125 3134 3143 3148", "structure_Å": "Hf1 0.00 0.00 2.13; C2 -0.13 1.29 4.31; H3 -0.96 1.03 4.95; C4 -0.12 2.31 3.33; H5 -0.93 3.00 3.12; C6 1.17 2.30 2.70; H7 1.58 3.14 2.12; C8 1.95 1.27 3.31; H9 2.98 1.03 3.08; C10 1.15 0.65 4.30; H11 1.45 -0.19 4.93; N12 -0.87 -1.72 2.15; Hf(s) -1.04 -2.07 0.24; Hf(s) 1.06 2.12 -0.08; Hf(s) -2.09 1.08 -0.05; Hf(s) 2.11 -1.02 -0.05; N(s) 0.02 0.04 -0.01"}, "run_times": ["a search for a fragment's poses with the learned potential PET-MAD (92 atoms): 985 s on 16 vCPUs (Intel Xeon).", "relaxations with a learned potential, and not DFT (92 atoms): 30 s on one shared H100.", "rev-vdW-DF2 relaxation of a slab, 5 runs (80 to 92 atoms): 41 to 1,671 s each on 16 vCPUs (AMD EPYC, Intel Xeon).", "rev-vdW-DF2 single point on a slab, with a search for lower electronic states, 3 runs (80 to 92 atoms): 50 to 641 s each on 16 vCPUs (AMD EPYC, Intel Xeon).", "r²SCAN+rVV10 single point on a slab, with a search for lower electronic states, 2 runs (80 to 92 atoms): 185 to 335 s each on 16 vCPUs (AMD EPYC, Intel Xeon).", "optB88-vdW single point on a slab, with a search for lower electronic states, 2 runs (80 to 92 atoms): 68 to 123 s each on 16 vCPUs (AMD EPYC).", "RPBE single point on a slab, with a search for lower electronic states, 2 runs (80 to 92 atoms): 60 to 123 s each on 16 vCPUs (AMD EPYC, Intel Xeon).", "rev-vdW-DF2 force constants of an adsorbate by finite differences in the DFT code, 2 runs (92 atoms): 688 to 907 s each on 16 vCPUs (AMD EPYC)."]}